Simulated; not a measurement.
{"formula": "CsBO2", "space_group": "R-3c", "property": "infrared spectrum", "method": {"name": "r²SCAN, from the harmonic vibrations at Γ and the Born charges", "program": "dft", "known_error": "In our tests of r²SCAN on 200 measured infrared and Raman lines of 41 crystals, half of the frequencies were within 1.6% and nine in ten within 7%, soft ones worst, but no intensity was compared with a measurement."}, "notes": ["By symmetry, the optical modes are 4A1g + 12Eg, seen in Raman spectra alone; 7A2u + 11Eu, seen in infrared spectra alone; and 4A1u + 8A2g, seen in neither.", "Only a few kinds of bond are examined in naming a mode's motion, so it may also stretch others.", "The lines are at their harmonic, transverse frequencies. Stability away from Γ wasn't calculated. Intensities are areas, averaged over directions and for a mole of the formula as it's written. A relative one has the largest as 100, and is null where symmetry forbids the line. Brackets give the direction of the field that is absorbed. Only the main shares of the kinetic energy are given.", "The remaining notes are on the crystal's structure and ground state.", "The gap in r²SCAN is typically 20 to 30% too narrow, by our tests."], "caution": "Some of these results are doubtful; see the notes after them.", "structure": {"cell": {"a": 13.704, "c": 8.364}, "sites": [["Cs", "18e", 0.4407, 0, 0.25], ["B", "18e", 0.1056, 0, 0.25], ["O", "18e", 0.2017, 0, 0.25], ["O", "18e", 0.8992, 0, 0.25]], "relaxed_in": "r²SCAN", "starting_structure": "a measured one from the Crystallography Open Database"}, "values": {"infrared_active_lines": 18, "strongest_line_cm-1": 1409, "its_intensity_km_per_mol": 1142, "total_intensity_km_per_mol": 2586, "highest_polar_longitudinal_frequency_cm-1": 1475, "lines": [{"frequency_cm-1": 31, "symmetry": "A2g", "relative_intensity": null, "raman_active": false, "kinetic_energy": "Cs 54%, O 33%"}, {"frequency_cm-1": 34, "symmetry": "A2u (∥ c)", "relative_intensity": 0, "raman_active": false, "kinetic_energy": "Cs 80%"}, {"frequency_cm-1": 38, "symmetry": "Eg", "relative_intensity": null, "raman_active": true, "kinetic_energy": "Cs 100%"}, {"frequency_cm-1": 49, "symmetry": "Eu (⊥ c)", "relative_intensity": 0, "raman_active": false, "kinetic_energy": "Cs 100%"}, {"frequency_cm-1": 50, "symmetry": "A2g", "relative_intensity": null, "raman_active": false, "kinetic_energy": "Cs 98%"}, {"frequency_cm-1": 55, "symmetry": "Eg", "relative_intensity": null, "raman_active": true, "kinetic_energy": "Cs 84%"}, {"frequency_cm-1": 63, "symmetry": "A1g", "relative_intensity": null, "raman_active": true, "kinetic_energy": "Cs 100%"}, {"frequency_cm-1": 73, "symmetry": "Eu (⊥ c)", "relative_intensity": 2, "raman_active": false, "kinetic_energy": "Cs 83%"}, {"frequency_cm-1": 84, "symmetry": "A2u (∥ c)", "relative_intensity": 3, "raman_active": false, "kinetic_energy": "O 60%, Cs 25%"}, {"frequency_cm-1": 85, "symmetry": "Eg", "relative_intensity": null, "raman_active": true, "kinetic_energy": "Cs 64%, O 28%"}, {"frequency_cm-1": 89, "symmetry": "A1u", "relative_intensity": null, "raman_active": false, "kinetic_energy": "Cs 100%"}, {"frequency_cm-1": 89, "symmetry": "A2g", "relative_intensity": null, "raman_active": false, "kinetic_energy": "O 53%, Cs 33%"}, {"frequency_cm-1": 104, "symmetry": "Eg", "relative_intensity": null, "raman_active": true, "kinetic_energy": "O 63%, Cs 27%", "motion": "turns B₃O₆ groups"}, {"frequency_cm-1": 118, "symmetry": "Eu (⊥ c)", "relative_intensity": 4, "raman_active": false, "kinetic_energy": "O 74%, Cs 18%"}, {"frequency_cm-1": 126, "symmetry": "Eg", "relative_intensity": null, "raman_active": true, "kinetic_energy": "O 66%, Cs 19%, B 15%", "motion": "shifts B₃O₆ groups"}, {"frequency_cm-1": 126, "symmetry": "A2u (∥ c)", "relative_intensity": 0, "raman_active": false, "kinetic_energy": "O 72%, Cs 18%"}, {"frequency_cm-1": 128, "symmetry": "Eu (⊥ c)", "relative_intensity": 3, "raman_active": false, "kinetic_energy": "O 69%, Cs 18%"}, {"frequency_cm-1": 129, "symmetry": "A2g", "relative_intensity": null, "raman_active": false, "kinetic_energy": "O 76%, Cs 15%"}, {"frequency_cm-1": 156, "symmetry": "Eg", "relative_intensity": null, "raman_active": true, "kinetic_energy": "O 91%", "motion": "bends B₃O₆ groups"}, {"frequency_cm-1": 160, "symmetry": "Eu (⊥ c)", "relative_intensity": 2, "raman_active": false, "kinetic_energy": "O 87%"}, {"frequency_cm-1": 173, "symmetry": "A2g", "relative_intensity": null, "raman_active": false, "kinetic_energy": "O 95%", "motion": "bends B₃O₆ groups"}, {"frequency_cm-1": 175, "symmetry": "A2u (∥ c)", "relative_intensity": 3, "raman_active": false, "kinetic_energy": "O 95%", "motion": "bends B₃O₆ groups"}, {"frequency_cm-1": 371, "symmetry": "Eu (⊥ c)", "relative_intensity": 3, "raman_active": false, "kinetic_energy": "O 97%", "motion": "bends B₃O₆ groups"}, {"frequency_cm-1": 375, "symmetry": "Eg", "relative_intensity": null, "raman_active": true, "kinetic_energy": "O 98%", "motion": "bends B₃O₆ groups"}, {"frequency_cm-1": 465, "symmetry": "Eg", "relative_intensity": null, "raman_active": true, "kinetic_energy": "O 80%, B 20%", "motion": "bends B₃O₆ groups"}, {"frequency_cm-1": 467, "symmetry": "Eu (⊥ c)", "relative_intensity": 0, "raman_active": false, "kinetic_energy": "O 79%, B 20%", "motion": "bends B₃O₆ groups"}, {"frequency_cm-1": 599, "symmetry": "A2g", "relative_intensity": null, "raman_active": false, "kinetic_energy": "O 64%, B 36%", "motion": "bends B₃O₆ groups"}, {"frequency_cm-1": 599, "symmetry": "A2u (∥ c)", "relative_intensity": 0, "raman_active": false, "kinetic_energy": "O 63%, B 37%", "motion": "bends B₃O₆ groups"}, {"frequency_cm-1": 600, "symmetry": "A1g", "relative_intensity": null, "raman_active": true, "kinetic_energy": "O 74%, B 26%"}, {"frequency_cm-1": 600, "symmetry": "A1u", "relative_intensity": null, "raman_active": false, "kinetic_energy": "O 74%, B 26%"}, {"frequency_cm-1": 705, "symmetry": "Eg", "relative_intensity": null, "raman_active": true, "kinetic_energy": "B 86%", "motion": "bends B₃O₆ groups"}, {"frequency_cm-1": 715, "symmetry": "Eu (⊥ c)", "relative_intensity": 0, "raman_active": false, "kinetic_energy": "B 85%, O 15%", "motion": "bends B₃O₆ groups"}, {"frequency_cm-1": 732, "symmetry": "A2u (∥ c)", "relative_intensity": 6, "raman_active": false, "kinetic_energy": "B 73%, O 27%", "motion": "bends B₃O₆ groups"}, {"frequency_cm-1": 753, "symmetry": "A2g", "relative_intensity": null, "raman_active": false, "kinetic_energy": "B 73%, O 27%", "motion": "bends B₃O₆ groups"}, {"frequency_cm-1": 768, "symmetry": "A1g", "relative_intensity": null, "raman_active": true, "kinetic_energy": "O 100%"}, {"frequency_cm-1": 769, "symmetry": "A1u", "relative_intensity": null, "raman_active": false, "kinetic_energy": "O 100%"}, {"frequency_cm-1": 949, "symmetry": "Eu (⊥ c)", "relative_intensity": 3, "raman_active": false, "kinetic_energy": "O 84%, B 16%", "motion": "stretches B–O"}, {"frequency_cm-1": 952, "symmetry": "Eg", "relative_intensity": null, "raman_active": true, "kinetic_energy": "O 84%, B 16%", "motion": "stretches B–O"}, {"frequency_cm-1": 1068, "symmetry": "A2g", "relative_intensity": null, "raman_active": false, "kinetic_energy": "B 51%, O 49%", "motion": "stretches B–O antisymmetrically"}, {"frequency_cm-1": 1068, "symmetry": "A2u (∥ c)", "relative_intensity": 0, "raman_active": false, "kinetic_energy": "B 51%, O 49%", "motion": "stretches B–O antisymmetrically"}, {"frequency_cm-1": 1198, "symmetry": "Eg", "relative_intensity": null, "raman_active": true, "kinetic_energy": "B 66%, O 34%", "motion": "stretches B–O"}, {"frequency_cm-1": 1209, "symmetry": "Eu (⊥ c)", "relative_intensity": 97, "raman_active": false, "kinetic_energy": "B 66%, O 34%", "motion": "stretches B–O"}, {"frequency_cm-1": 1409, "symmetry": "Eu (⊥ c)", "relative_intensity": 100, "raman_active": false, "kinetic_energy": "B 71%, O 29%", "motion": "stretches B–O"}, {"frequency_cm-1": 1415, "symmetry": "Eg", "relative_intensity": null, "raman_active": true, "kinetic_energy": "B 71%, O 29%", "motion": "stretches B–O"}, {"frequency_cm-1": 1515, "symmetry": "A1u", "relative_intensity": null, "raman_active": false, "kinetic_energy": "B 74%, O 26%", "motion": "stretches B–O"}, {"frequency_cm-1": 1526, "symmetry": "A1g", "relative_intensity": null, "raman_active": true, "kinetic_energy": "B 74%, O 26%", "motion": "stretches B–O"}]}, "ground_state": {"method": "r²SCAN", "program": "dft", "energy_above_hull_meV_per_atom": 0, "magnetic_order": "none"}, "notes_on_the_results": {"notes": ["The second strongest line, at 1209 cm⁻¹, is 97% as strong as the strongest, so a small error could make them change places.", "The Born charges, as means over directions and each element's atoms, are 1.33 for Cs, 1.96 for B and −1.65 for O. A line's dipole needn't follow from the mean Born charges, since their principal values run from 0.48 to 3.04 for B and from −2.72 to −0.55 for O."]}, "run_times": {"this_property": ["r²SCAN DFPT Γ-point phonons, permittivity and Born charges with their ground state (24 atoms, 3×3×3 k-mesh, further k-points of its own for the field's response): 44 s on 16 vCPUs (AMD EPYC)."]}}